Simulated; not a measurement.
{"material": "amorphous SiO₂/largely crystalline HfO₂ with an oxide layer of 75% Ba and 25% Dy", "family": "dipole layers between amorphous silica and largely crystalline hafnia", "design": {"dopant": "Ba", "codopant": "Dy", "share": 25}, "added_cations_1e14_per_cm2": {"Ba": 5.44, "Dy": 1.81}, "method": "Learned potentials made this structure. NEP89 quenched the two films, and PET-MAD relaxed them, and then, with every mass set to 25 u, melted the middle of the stack at 5000 K, held it at 3200 K for 4.5 ps, cooled it to 1400 K in 9 ps and then to 100 K, and relaxed it. r²SCAN in our DFT code at 500 eV (PAW, Γ point, dipole correction) then relaxed it for up to 12 steps, towards 0.12 eV/Å. Atoms tagged 0 stayed where the potentials put them, and those tagged 2 moved as one body. The undoped stacks' and crystalline oxides' values were calculated beforehand in our DFT code, with the same PAW files. A threshold shift is the vacuum step of a blank, which is the same stack with a layer of HfO₂, less this stack's. The learned potential is poor for open 4f shells, so it melted Y in place of Dy, and only the DFT relaxation tells the two apart. There Dy is trivalent, with its 4f electrons held in the core, so their levels are left out of the gap.", "check_against_measurements": "This method missed its check: for six elements, differences between mean shifts were 0.32 V off, where 0.25 was allowed and predicting no change gives 0.44. That supports a large change's direction, and not its size. The other quantities are unchecked. No measured shift was compared for Ba. Measured with Dy alone, in other stacks: about −0.25 V from a 1 nm cap, of which an unknown share reached the interface (Van Elshocht et al., Journal of Vacuum Science and Technology B 27, 209, 2009).", "limits": "There is no silicon channel, gate metal or fixed charge, and the layer was put at the interface by hand. The potentials have no explicit long-range electrostatics. PET-MAD's energies favour large dipoles more than r²SCAN's do, so it probably exaggerates differences between layers. The slab's free faces can set its gap. The melt's height is fixed by an assumed volume for each oxide, which the added thickness mostly repeats.", "note": "This is one small glass. Its step scatters from glass to glass by 0.6 to 1.2 V, depending on the layer, so only the mean of many is a prediction. A state's shares are as our DFT code divides it among the atoms, and another division would give other shares.", "caution": "Some of these results are doubtful; see the notes after them.", "zero_of_the_shifts": "The blank only adds HfO₂ to HfO₂, which should shift nothing, yet its vacuum step lies 0.26 ± 0.05 V from that of the stack with no layer, for an unknown cause. So the zero of these shifts is unsure by about that much, and those from the blank were mostly more negative than the measured ones.", "threshold_shift_of_all_cells_V": {"mean": -1.202, "standard_error": 0.08, "cells": 128, "mean_from_the_stack_with_no_layer": -0.937}, "r2SCAN": {"vacuum_step_hafnia_less_silica_eV": -1.151, "slab_gap_eV": 4.242, "highest_filled_state_shares": {"Si": 0.03, "O": 0.95, "Hf": 0.0, "Ba": 0.01, "Dy": 0.0}, "lowest_empty_state_shares": {"Si": 0.0, "O": 0.39, "Hf": 0.61, "Ba": 0.0, "Dy": 0.0}, "threshold_shift_V": -0.632, "largest_force_left_eV_per_angstrom": 0.061, "dopants": {"Ba": {"effective_coordination_number": 5.79, "oxygen_bond_angstrom": 2.696, "share_of_its_oxygens_on_Si": 0.64, "share_of_its_oxygens_on_Hf": 0.45}, "Dy": {"effective_coordination_number": 5.35, "oxygen_bond_angstrom": 2.311, "share_of_its_oxygens_on_Si": 0.64, "share_of_its_oxygens_on_Hf": 0.55}}, "Si_O_Si_bridges": 40, "oxygens_on_one_Si": 15, "O_O_bonds": 0}, "structure_from_the_learned_potentials": {"cell_angstrom": [10.5, 10.5, 30.0], "elements": "Si Si Si O O Si O Si O O O O O Si O Si O Si O O O Si O O Si O O O O O Si Si Si O Si Si O Si O O O O Si O Si O O O O O Si Si O O O Si Si O O O Si O O Si O O O O O O O O O O Hf O Hf Hf Hf O O Hf O O O O O O Hf Hf O Hf Hf O O Hf Hf O O Hf Hf Hf O O O Hf O Hf O Hf Hf O O O O O Hf O O Hf O O O O O O O O O O Hf O O O O O Hf O O Hf O O O Hf O O Ba Dy Ba O Dy O Ba O Ba Ba O O Ba O O", "tags": "01111111100001010101110111110010001100111110011111000000000100001001011121112222112112211221212212122121211122121112112211112121121122212122222111111111111111111", "positions_angstrom": [[6.223, 4.49, 6.781], [5.762, 4.405, 9.739], [8.194, 2.701, 10.67], [2.388, 2.69, 11.027], [8.283, 7.262, 10.993], [2.636, 4.211, 10.416], [4.134, 4.316, 9.729], [0.397, 8.519, 14.404], [1.301, 4.63, 9.578], [4.187, 0.811, 6.13], [7.568, 8.087, 6.232], [6.368, 3.982, 8.309], [7.666, 4.291, 6.033], [2.72, 3.49, 15.49], [9.73, 7.758, 7.713], [3.539, 1.803, 11.889], [4.166, 2.169, 8.325], [6.635, 9.639, 12.143], [9.373, 4.705, 7.968], [8.382, 2.317, 12.19], [2.917, 1.012, 13.137], [9.733, 0.027, 16.231], [4.89, 8.663, 6.586], [9.226, 1.541, 15.972], [8.692, 7.723, 12.599], [6.13, 5.891, 10.289], [5.998, 8.35, 11.264], [6.969, 0.188, 10.977], [3.679, 10.112, 8.424], [10.27, 10.38, 7.441], [7.518, 0.235, 9.469], [9.988, 9.17, 8.455], [6.169, 7.696, 7.041], [6.127, 0.39, 8.606], [6.796, 7.366, 10.217], [3.709, 4.44, 12.958], [9.416, 6.224, 5.684], [9.2, 7.764, 6.178], [9.505, 3.649, 10.303], [2.852, 5.159, 11.734], [8.407, 9.734, 16.817], [0.121, 7.456, 15.606], [1.445, 9.509, 10.566], [8.571, 9.499, 9.132], [10.389, 3.931, 8.98], [2.513, 3.875, 13.904], [8.293, 1.648, 9.425], [6.711, 3.461, 10.681], [2.626, 8.675, 11.092], [8.083, 9.224, 12.732], [9.216, 4.729, 6.337], [3.746, 9.859, 6.804], [6.428, 7.874, 8.665], [5.076, 3.48, 6.176], [2.205, 9.547, 6.263], [0.645, 10.102, 6.108], [0.906, 2.618, 6.438], [0.977, 9.071, 9.075], [0.717, 1.18, 5.636], [4.754, 5.445, 13.571], [3.995, 2.358, 6.704], [5.842, 6.102, 6.743], [2.51, 2.918, 6.312], [4.596, 0.791, 9.087], [4.305, 0.959, 10.682], [0.59, 2.769, 8.058], [10.373, 3.712, 5.761], [0.615, 0.144, 11.208], [10.183, 8.895, 5.412], [8.012, 6.768, 13.678], [5.652, 10.03, 13.318], [1.355, 2.596, 15.774], [9.699, 4.516, 22.765], [6.127, 0.558, 18.717], [8.137, 4.665, 19.257], [2.547, 6.018, 18.777], [0.95, 0.381, 23.058], [6.199, 8.289, 24.155], [2.695, 3.043, 24.158], [6.199, 9.763, 22.766], [2.845, 0.484, 18.902], [9.49, 1.795, 20.453], [6.198, 1.791, 22.573], [0.914, 0.825, 20.776], [1.073, 8.479, 20.572], [4.447, 1.746, 24.53], [0.948, 1.751, 24.53], [4.276, 9.982, 16.517], [6.082, 1.621, 20.469], [9.698, 3.045, 24.158], [2.7, 9.766, 22.772], [9.726, 7.384, 20.477], [6.195, 3.041, 24.157], [7.59, 2.929, 20.127], [0.948, 6.999, 24.531], [9.702, 8.294, 24.159], [4.446, 9.661, 18.488], [2.699, 1.793, 22.572], [0.72, 10.377, 16.94], [4.448, 0.379, 23.057], [4.446, 5.628, 23.051], [7.936, 9.72, 18.968], [6.202, 7.039, 22.568], [4.446, 5.985, 20.913], [7.944, 1.746, 24.529], [0.968, 9.888, 19.012], [6.493, 5.8, 18.832], [2.884, 1.795, 20.433], [7.949, 6.996, 24.524], [0.948, 5.632, 23.055], [6.154, 7.142, 20.306], [0.944, 4.193, 24.584], [4.607, 2.887, 20.206], [9.945, 3.543, 19.686], [2.147, 3.244, 19.316], [4.447, 4.187, 24.579], [0.937, 4.778, 19.168], [0.958, 5.892, 20.913], [9.704, 1.795, 22.574], [2.699, 8.292, 24.157], [4.448, 0.464, 20.988], [6.319, 8.51, 18.457], [4.43, 8.377, 20.135], [7.907, 0.476, 20.88], [7.947, 4.189, 24.58], [7.975, 5.859, 20.974], [9.701, 9.766, 22.771], [7.883, 8.355, 20.51], [2.472, 8.522, 18.304], [6.198, 4.513, 22.765], [2.773, 7.245, 20.379], [9.633, 6.069, 18.98], [4.45, 6.994, 24.524], [2.697, 7.043, 22.571], [9.709, 7.045, 22.572], [9.423, 4.114, 14.586], [7.947, 5.628, 23.053], [9.759, 8.672, 18.835], [2.695, 4.515, 22.769], [7.948, 0.378, 23.058], [4.45, 9.436, 24.582], [7.947, 9.438, 24.583], [0.951, 9.441, 24.588], [9.886, 3.473, 16.259], [8.26, 4.176, 17.296], [9.586, 0.669, 18.868], [8.31, 6.891, 16.446], [2.586, 0.441, 15.491], [4.515, 4.297, 18.19], [10.305, 7.938, 12.961], [1.863, 6.739, 16.755], [3.01, 4.935, 16.183], [0.256, 2.043, 12.929], [4.495, 3.063, 12.424], [7.19, 4.433, 13.28], [6.356, 0.662, 15.512], [1.988, 8.846, 14.538], [10.095, 9.943, 14.707], [3.912, 7.915, 12.958], [3.897, 2.395, 15.797], [0.544, 4.96, 17.176]]}, "structure_after_r2SCAN": {"cell_angstrom": [10.5, 10.5, 30.0], "elements": "Si Si Si O O Si O Si O O O O O Si O Si O Si O O O Si O O Si O O O O O Si Si Si O Si Si O Si O O O O Si O Si O O O O O Si Si O O O Si Si O O O Si O O Si O O O O O O O O O O Hf O Hf Hf Hf O O Hf O O O O O O Hf Hf O Hf Hf O O Hf Hf O O Hf Hf Hf O O O Hf O Hf O Hf Hf O O O O O Hf O O Hf O O O O O O O O O O Hf O O O O O Hf O O Hf O O O Hf O O Ba Dy Ba O Dy O Ba O Ba Ba O O Ba O O", "tags": "01111111100001010101110111110010001100111110011111000000000100001001011121112222112112211221212212122121211122121112112211112121121122212122222111111111111111111", "positions_angstrom": [[6.223, 4.49, 6.781], [5.713, 4.385, 9.722], [8.155, 2.696, 10.625], [2.37, 2.631, 10.993], [8.234, 7.163, 10.852], [2.617, 4.163, 10.409], [4.092, 4.266, 9.694], [0.265, 8.296, 14.228], [1.285, 4.623, 9.59], [4.187, 0.811, 6.13], [7.568, 8.087, 6.232], [6.368, 3.982, 8.309], [7.666, 4.291, 6.033], [2.532, 3.262, 15.348], [9.73, 7.758, 7.713], [3.501, 1.725, 11.869], [4.166, 2.169, 8.325], [6.625, 9.56, 12.114], [9.373, 4.705, 7.968], [8.311, 2.248, 12.125], [2.867, 0.88, 13.075], [9.529, -0.189, 15.95], [4.89, 8.663, 6.586], [9.027, 1.327, 15.698], [8.612, 7.54, 12.458], [5.996, 5.88, 10.261], [5.955, 8.302, 11.231], [6.978, 0.134, 10.977], [3.679, 10.112, 8.424], [10.27, 10.38, 7.441], [7.511, 0.218, 9.469], [9.988, 9.17, 8.455], [6.169, 7.696, 7.041], [6.127, 0.39, 8.606], [6.728, 7.315, 10.182], [3.639, 4.331, 12.966], [9.416, 6.224, 5.684], [9.2, 7.764, 6.178], [9.488, 3.622, 10.286], [2.862, 5.099, 11.727], [8.203, 9.507, 16.512], [-0.136, 7.275, 15.424], [1.44, 9.378, 10.594], [8.571, 9.499, 9.132], [10.389, 3.931, 8.98], [2.385, 3.672, 13.765], [8.262, 1.643, 9.389], [6.676, 3.462, 10.665], [2.63, 8.539, 11.084], [8.048, 9.05, 12.671], [9.216, 4.729, 6.337], [3.746, 9.859, 6.804], [6.428, 7.874, 8.665], [5.076, 3.48, 6.176], [2.205, 9.547, 6.263], [0.645, 10.102, 6.108], [0.906, 2.618, 6.438], [0.977, 9.071, 9.075], [0.717, 1.18, 5.636], [4.637, 5.314, 13.688], [3.995, 2.358, 6.704], [5.842, 6.102, 6.743], [2.51, 2.918, 6.312], [4.596, 0.791, 9.087], [4.304, 0.922, 10.675], [0.59, 2.769, 8.058], [10.373, 3.712, 5.761], [0.587, -0.032, 11.276], [10.183, 8.895, 5.412], [7.881, 6.568, 13.487], [5.644, 9.954, 13.288], [1.171, 2.36, 15.588], [9.437, 4.179, 22.429], [5.9, 0.318, 18.378], [7.885, 4.38, 18.901], [2.274, 5.772, 18.488], [0.688, 0.044, 22.722], [5.936, 7.952, 23.819], [2.432, 2.706, 23.822], [5.936, 9.426, 22.43], [2.582, 0.251, 18.553], [9.224, 1.528, 20.121], [5.936, 1.454, 22.237], [0.656, 0.526, 20.449], [0.816, 8.182, 20.284], [4.184, 1.409, 24.194], [0.686, 1.414, 24.194], [4.076, 9.718, 16.29], [5.834, 1.339, 20.148], [9.436, 2.708, 23.822], [2.438, 9.429, 22.436], [9.479, 7.083, 20.164], [5.933, 2.705, 23.821], [7.34, 2.644, 19.794], [0.686, 6.662, 24.195], [9.439, 7.957, 23.823], [4.207, 9.419, 18.257], [2.437, 1.456, 22.236], [0.491, 10.156, 16.709], [4.186, 0.042, 22.721], [4.184, 5.291, 22.715], [7.705, 9.441, 18.683], [5.939, 6.703, 22.232], [4.198, 5.664, 20.569], [7.682, 1.41, 24.193], [0.719, 9.615, 18.733], [6.276, 5.567, 18.486], [2.627, 1.513, 20.107], [7.687, 6.66, 24.188], [0.686, 5.296, 22.719], [5.917, 6.854, 19.991], [0.682, 3.856, 24.248], [4.349, 2.589, 19.945], [9.687, 3.228, 19.248], [1.894, 2.99, 19.043], [4.185, 3.851, 24.243], [0.684, 4.517, 18.846], [0.681, 5.582, 20.6], [9.442, 1.459, 22.238], [2.437, 7.955, 23.821], [4.202, 0.132, 20.614], [6.078, 8.259, 18.184], [4.189, 8.067, 19.847], [7.65, 0.179, 20.55], [7.684, 3.852, 24.244], [7.708, 5.527, 20.642], [9.439, 9.429, 22.435], [7.644, 8.055, 20.217], [2.242, 8.271, 18.044], [5.935, 4.176, 22.429], [2.524, 6.967, 20.082], [9.368, 5.784, 18.662], [4.188, 6.658, 24.188], [2.435, 6.706, 22.235], [9.447, 6.708, 22.236], [9.388, 3.918, 14.327], [7.685, 5.291, 22.717], [9.511, 8.39, 18.543], [2.433, 4.179, 22.433], [7.686, 0.041, 22.722], [4.188, 9.099, 24.246], [7.685, 9.101, 24.247], [0.688, 9.105, 24.252], [9.696, 3.258, 16.015], [7.966, 3.919, 16.921], [9.322, 0.394, 18.566], [8.039, 6.725, 16.205], [2.386, 0.214, 15.348], [4.254, 4.101, 18.004], [10.231, 7.699, 12.782], [1.658, 6.555, 16.47], [2.793, 4.719, 16.01], [0.191, 1.95, 12.802], [4.46, 2.974, 12.428], [7.058, 4.202, 13.314], [6.134, 0.652, 15.491], [1.867, 8.519, 14.46], [10.032, 9.764, 14.457], [3.942, 7.816, 12.974], [3.712, 2.192, 15.711], [0.319, 4.755, 16.873]]}, "notes_on_the_results": {"known_limit": "Where our DFT code holds a lanthanide's 4f shell in the core, it uses pslibrary's PAW files with an added f projector. That projector was set by agreement with VASP, so a repeat in VASP isn't wholly independent. "}, "run_times": ["melt and quench of 2 cells with the learned potential PET-MAD, 64 runs (161 atoms): 2,192 to 5,043 s each on 4 vCPUs (AMD EPYC, Intel Xeon).", "r²SCAN relaxation in our DFT code, 128 runs (161 atoms): 113 to 1,314 s each on 16 vCPUs (AMD EPYC, Intel Xeon).", "HSE06 single point in our DFT code, 4 runs (161 atoms): 537 to 1,134 s each on 16 vCPUs (AMD EPYC, Intel Xeon)."]}